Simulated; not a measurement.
{"formula": "ScCoIrIn", "space_group": "F-43m", "property": "magnetic moments under pressure", "method": {"name": "r²SCAN, from cells of slightly less and more volume with the shape and atoms relaxed, at 0 K", "program": "dft", "known_error": "In our tests of r²SCAN on three strongly magnetic metals, the net moment's fall with pressure was within 12% of the measured one in two of them, but three times too small in YFe₂, and in 29 crystals whose d ln m/d ln V was 1 or more, another meta-GGA found no magnetic order in half, and typically differed by a factor of two in the rest."}, "notes": ["The values leave out spin–orbit coupling.", "The remaining notes are on the crystal's structure and ground state.", "r²SCAN puts the magnetic metals Cr, Fe and Co too low in energy beside many of their compounds, so one that has been made can seem unstable, most of all where that element is among its competing phases.", "r²SCAN can give a metal moments that are too large, or that the real one lacks, and can choose the wrong order."], "caution": "The crystal's structure or ground state is in some doubt; see the notes after the results.", "structure": {"cell": {"a": 6.365}, "sites": [["Sc", "4a", 0, 0, 0], ["Co", "4c", 0.25, 0.25, 0.25], ["Ir", "4d", 0.75, 0.75, 0.75], ["In", "4b", 0.5, 0.5, 0.5]], "relaxed_in": "r²SCAN", "starting_structure": "a calculated one from the Open Quantum Materials Database"}, "values": {"log_moment_slope_with_log_volume": 1.61, "hydrostatic_bulk_modulus_GPa": 144}, "ground_state": {"method": "r²SCAN", "program": "dft", "energy_above_hull_meV_per_atom": 85, "magnetic_order": "antiferromagnetic"}, "notes_on_the_results": {"notes": ["With 2% less and more volume (steps of 0.02 in ln V), and the shape and atoms relaxed, in the same magnetic order, the pressure changes by +3.01 and −2.75 GPa, which is a bulk modulus of 144 GPa.", "The integral of the spin density's size, which is 0.48 μB per atom, changes by −3.37% when squeezed and by +3.06% when stretched, so d ln m/d ln V is 1.61.", "The remaining notes are on the crystal's structure and ground state.", "In its magnetic order, a distortion strains the crystal by up to 1.1%, which is averaged out in the structure that is given."]}, "run_times": {"this_property": ["r²SCAN relaxation in a fixed cell, 5 runs (16 atoms, 392 k-points, spin-polarised, 1 step): 49 to 82 s each on 16 vCPUs (Intel Xeon), summing to 5.3 min."]}}